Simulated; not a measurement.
{"formula": "Sr2B2S5", "space_group": "P1", "property": "orbital make-up of the electronic states", "method": {"name": "r²SCAN+rVV10, with Löwdin's projections of the states", "program": "our DFT code", "known_error": "In our tests on 61 crystals, our DFT code and VASP agreed within 0.05 eV on a centre and 1 point on a share nine times in ten, but another choice of orbitals often changes a share by 10 to 60% of itself, and typically moves a centre by 0.1 eV, or by 0.3 for an early metal's d and 0.7 for a metal's p."}, "notes": ["Our DFT code projects the states on free atoms' orbitals, made orthogonal by Löwdin's method, and our own script averages over energy, so counts and shares are approximate.", "A shell's centre is the mean energy of the middle 80% of its filled states, over all its element's atoms, and its marks are the means around their 10% and 90% points. Its count includes its share of the bonds, so a formally empty shell has one too.", "Energies are from the valence-band top, and states are counted down to −17 eV. A shell may have gaps between its marks, so its centre is a mean and needn't be a level. Weight in a distant band can pull a mark far out, and the centre too.", "The shares of the highest filled and the lowest empty state are means over any states that are degenerate with them. Those within 0.3 eV can differ, since a flatter band nearby can outweigh that state.", "The rest of the states lies in shells that aren't named, such as most elements' outer s, or in no orbital, as between the atoms. Most metals' empty p shells aren't projected on, so their neighbours' counts and shares take in part of that weight.", "The empty d shell of Sr is projected on for the shares, and not for the counts.", "The d shell of Sr is wide enough to take in part of the neighbours' states, so its weight in the filled states can be too high.", "The remaining notes are on the crystal's structure and ground state.", "The gap in r²SCAN+rVV10 is typically 20 to 30% too narrow, by our tests."], "structure": {"cell": {"a": 5.571, "b": 6.089, "c": 7.949, "alpha": 100.59, "beta": 106.74, "gamma": 113.4}, "sites": [["Sr", "1a", 0, 0, 0], ["Sr", "1a", 0.3558, 0.8007, 0.4307], ["B", "1a", 0.2128, 0.2669, 0.5973], ["B", "1a", 0.2888, 0.6614, 0.9748], ["S", "1a", -0.0006, 0.9701, 0.6177], ["S", "1a", -0.029, 0.4783, 0.0048], ["S", "1a", 0.3414, 0.2895, 0.4144], ["S", "1a", 0.3698, 0.5913, 0.7661], ["S", "1a", 0.5559, 0.971, 0.1396]], "relaxed_in": "r²SCAN+rVV10", "starting_structure": "a calculated one from the Alexandria database"}, "values": {"filled_shells": {"B 2p": {"electrons_per_atom": 2.3, "centre_eV": null, "lower_mark_eV": null, "upper_mark_eV": -2.2}, "S 3p": {"electrons_per_atom": 4.8, "centre_eV": -2.02, "lower_mark_eV": -5.1, "upper_mark_eV": -0.4}}, "shares_within_0.3_eV_of_the_valence_band_top_percent": {"S 3p": 90, "Sr 4d": 6, "B 2p": 1, "the rest": 3}, "shares_within_0.3_eV_of_the_conduction_band_bottom_percent": {"B 2p": 48, "S 3p": 22, "Sr 4d": 19, "the rest": 11}, "shares_of_the_highest_filled_state_percent": {"S 3p": 92, "Sr 4d": 4, "B 2p": 2, "the rest": 2}, "shares_of_the_lowest_empty_state_percent": {"B 2p": 36, "Sr 4d": 26, "S 3p": 22, "the rest": 16}}, "ground_state": {"method": "r²SCAN+rVV10", "program": "our DFT code", "energy_above_hull_meV_per_atom": 80, "magnetic_order": "none"}, "notes_on_the_results": {"notes": ["Part of B 2p lies far down, among the s bands, which pull its lower mark down to −12.4 eV, and can pull its centre too, which comes out at −6.05 eV, so neither is given as a value."]}, "run_times": {"this_property": ["Our DFT code, r²SCAN+rVV10 single point with density of states, 2 runs (9 atoms, 100 k-points, 968-point k-mesh for the density of states): 48 to 49 s each on 16 vCPUs (AMD EPYC).", "Of these, the runs added for the analysis of the shells (methods run: r²SCAN+rVV10) used 13 vCPU-minutes.", "Of these, the runs added for the analysis of the band edges (methods run: r²SCAN+rVV10) used 13 vCPU-minutes.", "A calculation may also rest on runs that weren't added for it."]}}